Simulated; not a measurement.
{"material": "amorphous Ta₃₁Te₆₉ oxide", "nominal_atomic_percent": {"O": 68.3, "Ta": 9.83, "Te": 21.87}, "how_its_cells_were_made": "The learned potential PET-MAD-S 1.6 cooled 6 melts of about 101 atoms (starting temperature 3700 to 4400 K) at 81 to 96 K/ps, with its pressure corrected to DFT's, to 45% of their starting temperature, and then to 300 K in a few ps. VASP, in r²SCAN+rVV10 without spin, then relaxed each glass's atoms and volume at 0 K. Springs kept the hot anions from pairing. So fast a quench leaves more disorder than a real glass has, and the composition may really crystallise or unmix.", "cell": "Number 2 of 6. One cell's values scatter about the glass's.", "atoms_in_the_cell": {"O": 69, "Ta": 10, "Te": 22}, "structure": {"method": "A learned potential's quench, last relaxed in r²SCAN+rVV10 by our DFT code.", "cubic_cell_side_angstrom": 11.495, "positions_angstrom": {"O": [[5.75, 3.03, 1.47], [6.66, 1.52, 9.82], [10.68, 8.4, 10.18], [7.02, 0.53, 1.27], [7.17, 8.52, 2.06], [3.52, 4.73, 3.42], [0.55, 1.75, 0.46], [4.46, 5.69, 6.47], [3.4, 0.96, 9.57], [4.98, 7.13, 2.48], [8.68, 1.4, 5.03], [10.09, 8.56, 3.23], [10.26, 3.46, 10.35], [4.43, 8.39, 7.08], [1.78, 7.91, 9.94], [0.53, 4.39, 0.76], [8.18, 9.85, 11.26], [0.77, 3.86, 3.92], [8.05, 10.22, 4.07], [6.66, 7.63, 11.33], [7.96, 4.18, 11.33], [11.27, 8.28, 7.53], [8.31, 6.11, 1.56], [2.42, 7.39, 2.83], [8.78, 6.72, 10.36], [1.27, 1.31, 4.41], [0.52, 10.24, 2.82], [5.12, 1.34, 7.37], [9.21, 1.06, 0.15], [7.65, 2.74, 3.06], [11.18, 10.71, 0.09], [3.41, 10.87, 7.29], [0.55, 8.19, 1.1], [3.03, 10.82, 4.42], [9.38, 3.78, 1.75], [6.84, 5.23, 3.49], [5.51, 3.83, 9.99], [3.09, 3.08, 5.55], [9.72, 3.89, 4.62], [4.86, 6.57, 9.09], [1.22, 3.2, 9.58], [9.54, 4.48, 7.4], [8.74, 11.48, 9.2], [6.78, 4.34, 7.76], [3.97, 7.32, 0.08], [10.54, 11.01, 4.68], [5.77, 10.84, 10.77], [2.45, 5.88, 8.29], [0.82, 10.77, 6.55], [2.47, 10.11, 0.07], [4.17, 0.82, 0.8], [1.22, 8.85, 4.74], [1.97, 5.75, 5.49], [5.0, 9.91, 2.86], [0.91, 3.98, 7.1], [6.11, 7.59, 5.04], [0.96, 10.3, 9.21], [11.45, 6.43, 3.61], [2.67, 5.08, 10.88], [3.9, 3.33, 8.02], [10.49, 2.1, 8.12], [4.02, 9.61, 9.46], [5.88, 5.28, 0.73], [7.84, 2.13, 7.56], [8.17, 6.0, 5.8], [11.06, 5.77, 9.1], [6.6, 8.56, 8.32], [7.57, 11.09, 6.7], [5.53, 10.26, 5.51]], "Ta": [[7.32, 4.34, 1.82], [7.61, 0.05, 10.88], [0.64, 8.15, 3.07], [11.12, 3.83, 8.48], [0.77, 9.22, 11.02], [3.14, 6.62, 9.98], [2.96, 4.72, 6.94], [3.88, 11.06, 10.76], [6.0, 2.68, 8.53], [1.08, 10.9, 4.63]], "Te": [[10.86, 0.89, 10.75], [10.09, 4.75, 0.22], [4.24, 9.32, 4.45], [3.21, 1.26, 7.62], [1.81, 3.3, 11.36], [7.03, 0.05, 4.97], [7.57, 6.89, 4.15], [5.76, 6.97, 7.36], [8.08, 4.09, 6.28], [8.46, 7.89, 0.59], [1.39, 9.31, 7.67], [9.97, 7.31, 8.82], [9.8, 10.41, 3.06], [9.15, 0.7, 7.49], [5.28, 9.95, 7.98], [6.6, 5.35, 10.46], [0.19, 5.29, 5.13], [3.46, 5.99, 2.02], [5.51, 1.28, 2.05], [2.4, 2.87, 3.85], [9.46, 2.39, 3.53], [5.43, 8.52, 1.15]]}}, "density": {"method": "The volume that VASP's r²SCAN+rVV10 gave after the learned potential's quench.", "known_error": "It was 4% from the measured density (root mean square) in 45 oxide glasses and dense films.", "g_per_cm3": 6.25}, "thermal_conductivity": {"method": "Calculated by the harmonic theory of Allen and Feldman, in r²SCAN+rVV10 without spin, by our plane-wave PAW DFT code. That relaxed the cell's atoms again at its volume, to 0.003 eV/Å, and found its force constants by perturbation theory, at 500 eV and Γ. They were interpolated to 4×4×4 wavevectors, with the long-ranged forces of the Born charges. A mode's diffusivity sums its couplings to the others by the heat flux, and we gave that sum's delta function a Gaussian's standard deviation of 0.98 meV, which is four spacings of the lower half of the modes. The modes have Bose–Einstein statistics, and the structure is frozen at every temperature. Anharmonicity, the long free paths of sound waves, any electrons' heat and a film's interfaces are left out.", "known_error": "It usually reads low, and it failed its check on films. For about 55 bulk oxide glasses at room temperature, it gave a median 0.8 of the measured value, and 0.65 to 1.1 for eight in ten. About a quarter of those were measured as diffusivities, which we multiplied by our own heat capacities. For 19 oxide and nitride films the median was 0.8 too, but that range was 0.5 to 1.6, and it predicted the changes between one laboratory's films no better than assuming none. In–Zn and In–Ga–Zn oxides read 0.45 to 0.75, and no oxide of Hf or Zr could be checked. Other temperatures are nearly unchecked, and the cold values can be much lower still, as Si₃N₄'s was at 100 K.", "at_300_k_w_per_m_k": 0.556, "along_x_y_and_z_at_300_k_w_per_m_k": [0.507, 0.62, 0.541], "by_temperature_w_per_m_k": {"100 K": 0.296, "150 K": 0.394, "200 K": 0.466, "250 K": 0.518, "300 K": 0.556, "400 K": 0.604, "500 K": 0.632, "600 K": 0.648}}, "dielectric_response": {"method": "Perturbation theory in r²SCAN+rVV10 by our DFT code, on a shifted 2×2×2 mesh, with the ions' part from the harmonic modes at Γ. One soft mode can dominate that part in a cell.", "known_error": "These weren't themselves checked against measurements. In 356 oxide cells both constants were a median 2% above those of a method in VASP, whose static constant erred by about 25% against measured oxides. That one was 1.6 to 1.8 times too high for five of nine films with much La or Zr, and only 0.4 to 0.6 of the four highest measured constants, those of Nb₂O₅, SrTa₂O₆, LaLuO₃ and a bismuth borate.", "electronic_dielectric_constant": 4.58, "static_dielectric_constant": 21.6, "mean_born_charges_e": {"O": -2.37, "Ta": 6.47, "Te": 4.5}}, "run_times": ["r²SCAN+rVV10 relaxation, perturbation theory with a field and Allen–Feldman sums in our DFT code (101 atoms): 724 s on 16 vCPUs (AMD EPYC)."]}